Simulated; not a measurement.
{"formula": "KIrH2Cl8", "space_group": "P-1", "property": "magnetic ground state among collinear orders", "method": {"name": "r²SCAN+rVV10", "program": "dft", "known_error": "On insulators without a U in our tests, it told rightly whether a magnet has a net moment or is an antiferromagnet in 124 of 135, missed measured ordered moments by 0.4 μB on average, and gave an order to 9 of 22 that really have none. Its competing phases and elements may have used any of our builds. Put on one zero, their energies agreed within 0.13 meV per atom in nine of ten, but about one magnetic run in fifty ended in another state."}, "notes": ["The moments are spins alone, and a site's is that within a sphere whose radius is about 0.4 of its atom's shortest bond. That holds only a third to three quarters of a 4d or 5d ion's spin.", "A label such as Cl1 counts that element's sites, in the structure's order.", "The values with spin–orbit coupling rest on a further run, with no atom moved and the spins started along c. All the others leave it out.", "Without a U, the gap in r²SCAN+rVV10 of a compound with moments on an open d shell can be several times too narrow.", "The magnetic orders were compared without spin–orbit coupling, which is strong on Ir, and can change which is lowest."], "caution": "Some of these results are doubtful; see the notes after them.", "structure": {"cell": {"a": 5.903, "b": 6.157, "c": 7.777, "alpha": 73.21, "beta": 80.48, "gamma": 82.06}, "sites": [["K", "1a", 0, 0, 0], ["Ir", "1g", 0, 0.5, 0.5], ["H", "2i", 0.3815, 0.1721, 0.2818], ["Cl", "2i", 0.0991, 0.5302, 0.7672], ["Cl", "2i", 0.3242, 0.6608, 0.3454], ["Cl", "2i", 0.202, 0.1401, 0.5523], ["Cl", "2i", 0.4528, 0.2124, 0.1081]], "relaxed_in": "r²SCAN+rVV10", "starting_structure": "a calculated one from the Alexandria database"}, "values": {"magnetic_order": "antiferromagnetic", "kind_of_order_is_decided_in_this_method": true, "net_moment_μB_per_formula_unit": 0.0, "site_moments_μB": {"Ir": [0.85, -0.85], "Cl1": [0.07, -0.07], "Cl3": [0.06, -0.06], "Cl2": [0.13, -0.13]}, "with_spin_orbit": {"sizes_of_spin_moments_μB": {"Ir": 0.7}}, "without_it_on_the_same_k_points": {"sizes_of_spin_moments_μB": {"Ir": 0.85}}, "list_of_orders": [{"order": "the ground state's order (spins opposed in all of the Ir–Ir pairs at 5.95 Å, none at 6.15 Å and all at 7.74 Å)", "energy_meV_per_magnetic_atom": -20}, {"order": "spins opposed in all of the Ir–Ir pairs at 5.95 Å, none at 6.15 Å and none at 7.74 Å", "energy_meV_per_magnetic_atom": -18.9}, {"order": "spins opposed in all of the Ir–Ir pairs at 5.95 Å, all at 6.15 Å and all at 7.74 Å", "energy_meV_per_magnetic_atom": -17.2}, {"order": "spins opposed in all of the Ir–Ir pairs at 5.95 Å, all at 6.15 Å and none at 7.74 Å", "energy_meV_per_magnetic_atom": -16.2}, {"order": "parallel spins", "energy_meV_per_magnetic_atom": 0}]}, "ground_state": {"method": "r²SCAN+rVV10", "program": "dft", "energy_above_hull_meV_per_atom": 18}, "notes_on_the_results": {"notes": ["By their coarse meshes of k-points, the list's energies can be several meV off.", "The crystal's relaxation moved far from the starting structure.", "The crystal's strongest bonds, judged by their lengths, formed chains before its relaxation, and now form a three-dimensional network.", "Spins are opposed in all of the Ir–Ir pairs at 5.90 Å and in none at 6.16 Å. The spins form alternating (101) layers, 4.9 Å apart.", "This is the lowest state found from 13 collinear starts. The list's distances and energies, per Ir, are from rougher runs with fewer k-points, on the structure relaxed from parallel spins. With the two compared states relaxed and with the full k-points, this state lies 22 meV per Ir below parallel spins. The list leaves out further states, from −2.3 up.", "By the formula's charges, its Ir has four 5d electrons, and in an octahedron spin–orbit coupling usually leaves such an ion with no moment (J = 0). So the real crystal may well have no moments on Ir, and no order of them. In our tests K₂OsBr₆ and Ba₂YIrO₆ kept their moments even with the coupling, though both are really non-magnetic (Warzanowski et al., doi:10.1103/PhysRevB.108.125120, 2023; and Hammerath et al., arXiv:1707.06027, 2017)."]}}